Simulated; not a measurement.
{"formula": "Ni3Pt2Ga2", "space_group": "C2/m", "property": "magnetic ground state among collinear orders", "method": {"name": "r²SCAN", "program": "dft", "known_error": "On metals of V to Ni other than oxides and halides in our tests, it told rightly whether a magnet has a net moment or is an antiferromagnet in 82 of 96, made strong magnets' net moments 14% too large on average, and gave moments to 13 of 22 that have no magnetic order. Its competing phases and elements may have used any of our builds. Put on one zero, their energies agreed within 0.13 meV per atom in nine of ten, but about one magnetic run in fifty ended in another state."}, "notes": ["The moments are spins alone, and a site's is that within a sphere whose radius is about 0.4 of its atom's shortest bond.", "A label such as Ni1 counts that element's sites, in the structure's order.", "The values with spin–orbit coupling rest on a further run, with no atom moved and the spins started along c. All the others leave it out.", "Moments that are too large can reverse the polarisation's sign, as they do in iron.", "In our tests r²SCAN made most magnetic metals' net moments too large, a few by over half. A weak moment can be several times too large, and even a large one may not be real."], "caution": "Some of these results are doubtful; see the notes after them.", "values": {"magnetic_order": "ferromagnetic", "kind_of_order_is_decided_in_this_method": false, "net_moment_μB_per_formula_unit": 1.16, "magnetisation_T": 0.15, "site_moments_μB": {"Ni1": 0.51, "Ni2": 0.36, "Pt": 0.04}, "spin_polarisation_at_fermi_level_percent": -27, "with_spin_orbit": {"sizes_of_spin_moments_μB": {"Ni": {"from": 0.33, "to": 0.49}}, "net_spin_moment_μB_per_formula_unit": 1.1}, "without_it_on_the_same_k_points": {"sizes_of_spin_moments_μB": {"Ni": {"from": 0.34, "to": 0.5}}, "net_spin_moment_μB_per_formula_unit": 1.12}, "list_of_orders": [{"order": "parallel spins", "energy_meV_per_magnetic_atom": 0}, {"order": "spins opposed in none of the Ni2–Ni2 pairs at 2.44 Å, none of the Ni1–Ni1 pairs at 3.49 Å, none at 4.62 Å, all of the Ni2–Ni2 pairs at 5.00 Å and all of the Ni1–Ni1 pairs at 6.10 Å", "energy_meV_per_magnetic_atom": 0.1}, {"order": "spins opposed in half of the Ni2–Ni2 pairs at 2.44 Å, none of the Ni1–Ni1 pairs at 3.49 Å, half at 4.62 Å, none of the Ni2–Ni2 pairs at 5.00 Å and half of the Ni1–Ni1 pairs at 6.10 Å", "energy_meV_per_magnetic_atom": 4.2}]}, "structure": {"cell": {"a": 8.563, "b": 3.491, "c": 6.101, "beta": 93.65}, "sites": [["Ni", "2a", 0, 0, 0], ["Ni", "4i", 0.2978, 0, 0.8822], ["Pt", "4i", 0.4123, 0, 0.2895], ["Ga", "4i", 0.1319, 0, 0.3882]], "relaxed_in": "r²SCAN", "starting_structure": "a calculated one from the Alexandria database"}, "ground_state": {"method": "r²SCAN", "program": "dft", "energy_above_hull_meV_per_atom": 114}, "notes_on_the_results": {"notes": ["By their coarse meshes of k-points, the list's energies can be several meV off.", "The polarisation is averaged over about 0.1 eV, and is negative since it favours the minority spin.", "The magnetic order is undecided, since the lowest states are too close to rank with confidence. One of them has opposed spins and no net moment, and the values are for another.", "This is the lowest state found from 15 collinear starts. The list's distances and energies, per Ni, are from rougher runs with fewer k-points, on the structure relaxed from parallel spins. With the two compared states relaxed and with the full k-points, the best other state lies 0.9 meV per Ni higher. The list leaves out further states, from +9.8 up."]}}